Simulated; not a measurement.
{"formula": "SrPt2Ga2", "space_group": "I4/mmm", "property": "plasma frequency and Fermi velocity", "method": {"name": "r²SCAN", "program": "The DFT code and BoltzTraP2 26.3.1", "known_error": "In our tests on 28 metals, its plasma frequencies missed the measured ones by 13% in the median and were mostly too high, most of all in the magnets Fe and FeSn, at 1.7 and 2.6 times the measured."}, "notes": ["BoltzTraP2 interpolated the bands from 187 irreducible k-points. The sums over the Fermi surface are at 300 K, without spin–orbit coupling. The plasma frequency is Drude's, unscreened. All electrons are taken to have one mean free path λ, which isn't calculated. Correlations that make electrons heavier are left out."], "caution": "The crystal's structure or ground state is in some doubt; see the notes after the results.", "structure": {"cell": {"a": 4.201, "c": 11.036}, "sites": [["Sr", "2a", 0, 0, 0], ["Pt", "4d", 0, 0.5, 0.25], ["Ga", "4e", 0, 0, 0.3768]], "relaxed_in": "r²SCAN", "starting_structure": "a calculated one from the Alexandria database"}, "values": {"plasma_frequency_eV": 4.01, "rms_fermi_velocity_1e5_m_per_s": 5.75, "resistivity_times_mean_free_path_1e-16_ohm_m2": 19.9, "lowest_plasma_frequency_eV": 3.45, "highest_plasma_frequency_eV": 4.94, "resistivity_times_mean_free_path_along_best_axis_1e-16_ohm_m2": 16.1, "resistivity_times_mean_free_path_along_worst_axis_1e-16_ohm_m2": 22.6}, "ground_state": {"method": "r²SCAN", "program": "dft", "energy_above_hull_meV_per_atom": 64, "magnetic_order": "none"}, "notes_on_the_results": {"notes": ["The plasma frequency is 3.45 eV in the ab plane and 4.94 along c, with a root mean square of 4.01. On their own k-mesh, these sums have 0.36 states per eV and atom at the Fermi level.", "The resistivity times λ is 22.6 × 10⁻¹⁶ Ω m² in the ab plane and 16.1 along c, with a harmonic mean of 19.9.", "The remaining notes are on the crystal's structure and ground state.", "The crystal lies 64 meV per atom above another structure of this formula, one from Alexandria in space group P4/nmm."]}, "run_times": {"this_property": ["r²SCAN single point with band energies, 3 runs (5 atoms, 512 k-points): from 13 s (bands at 89 k-points) to 36 s (bands at 320 k-points) on 4 vCPUs (Intel Xeon), summing to 66 s.", "BoltzTraP2, band interpolation and Boltzmann transport, 2 runs (5 atoms, 5 bands): 8 s (89 irreducible k-points) and 10 s (187 irreducible k-points) on 4 vCPUs (AMD EPYC).", "Together these used 5.6 vCPU-minutes."]}}